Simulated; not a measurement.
{"material": "amorphous SiO₂/largely crystalline HfO₂ with an oxide layer of 75% Zr and 25% Ge", "family": "dipole layers between amorphous silica and largely crystalline hafnia", "design": {"dopant": "Zr", "codopant": "Ge", "share": 25}, "added_cations_1e14_per_cm2": {"Ge": 1.81, "Zr": 5.44}, "method": "Learned potentials made this structure. NEP89 quenched the two films, and PET-MAD relaxed them, and then, with every mass set to 25 u, melted the middle of the stack at 5000 K, held it at 3200 K for 4.5 ps, cooled it to 1400 K in 9 ps and then to 100 K, and relaxed it. r²SCAN at 500 eV (PAW, Γ point, dipole correction) then relaxed it for up to 12 steps, towards 0.12 eV/Å. Atoms tagged 0 stayed where the potentials put them, and those tagged 2 moved as one body. The undoped stacks' and crystalline oxides' values were calculated beforehand in the DFT code, with the same PAW files. A threshold shift is the vacuum step of a blank, which is the same stack with a layer of HfO₂, less this stack's.", "check_against_measurements": "This method missed its check: for six elements, differences between mean shifts were 0.32 V off, where 0.25 was allowed and predicting no change gives 0.44. That supports a large change's direction, and not its size. The other quantities are unchecked. No measured shift was compared for Ge. No measured shift was compared for Zr.", "limits": "There is no silicon channel, gate metal or fixed charge, and the layer was put at the interface by hand. The potentials have no explicit long-range electrostatics. PET-MAD's energies favour large dipoles more than r²SCAN's do, so it probably exaggerates differences between layers. The slab's free faces can set its gap. The melt's height is fixed by an assumed volume for each oxide, which the added thickness mostly repeats.", "note": "This is one small glass. Its step scatters from glass to glass by 0.6 to 1.2 V, depending on the layer, so only the mean of many is a prediction. A state's shares are as the DFT code divides it among the atoms, and another division would give other shares.", "zero_of_the_shifts": "The blank only adds HfO₂ to HfO₂, which should shift nothing, yet its vacuum step lies 0.26 ± 0.05 V from that of the stack with no layer, for an unknown cause. So the zero of these shifts is unsure by about that much, and those from the blank were mostly more negative than the measured ones. This layer's mean shift is negative from the blank and positive from the stack with no layer, so the calculation doesn't show which way it moves a threshold.", "threshold_shift_of_all_cells_V": {"mean": -0.097, "standard_error": 0.07, "cells": 127, "mean_from_the_stack_with_no_layer": 0.168}, "r2SCAN": {"vacuum_step_hafnia_less_silica_eV": -1.145, "slab_gap_eV": 4.076, "highest_filled_state_shares": {"Si": 0.01, "O": 0.95, "Hf": 0.02, "Ge": 0.0, "Zr": 0.01}, "lowest_empty_state_shares": {"Si": 0.0, "O": 0.41, "Hf": 0.57, "Ge": 0.0, "Zr": 0.02}, "threshold_shift_V": -0.997, "largest_force_left_eV_per_angstrom": 0.089, "dopants": {"Ge": {"effective_coordination_number": 3.96, "oxygen_bond_angstrom": 1.741, "share_of_its_oxygens_on_Si": 0.38, "share_of_its_oxygens_on_Hf": 0.38}, "Zr": {"effective_coordination_number": 4.97, "oxygen_bond_angstrom": 2.055, "share_of_its_oxygens_on_Si": 0.39, "share_of_its_oxygens_on_Hf": 0.61}}, "Si_O_Si_bridges": 40, "oxygens_on_one_Si": 16, "O_O_bonds": 0}, "structure_from_the_learned_potentials": {"cell_angstrom": [10.5, 10.5, 29.0], "elements": "Si Si O O O Si O Si Si O O Si O O Si O O O O O O Si O O Si Si Si Si O O O Si O O O O Si O Si O O O O O Si O O O Si O O Si O Si O O Si O O O Si O Si O O O O O Si O Si O Hf O Hf O O O O O O O O O Hf Hf Hf Hf O O O O O O O Hf Hf Hf O O O O O Hf Hf O O O O Hf O Hf O O O Hf O Hf Hf O Hf O O Hf O O O O Hf Hf Hf O Hf O O O O O Hf O Hf O O O O Ge Zr Zr Zr O Zr O Zr O O O O O O O O Ge O Zr O O O O", "tags": "110100111011100001001011010000100110001000000011011111000101111100111011111111111121212121222112112221222221222212122122121212212121112121111222111111111111111111111111", "positions_angstrom": [[9.99, 5.613, 12.556], [5.812, 7.588, 9.428], [6.332, 1.3, 5.098], [4.22, 2.233, 18.082], [5.314, 8.679, 8.305], [4.929, 1.329, 5.952], [5.664, 4.083, 13.349], [7.908, 4.229, 10.505], [2.201, 1.298, 13.594], [9.841, 3.925, 6.825], [6.652, 5.143, 11.015], [8.976, 1.343, 16.957], [4.368, 3.866, 11.088], [1.359, 10.039, 5.344], [8.41, 9.022, 7.292], [3.289, 8.158, 5.525], [5.456, 6.79, 6.321], [9.232, 4.792, 11.319], [3.045, 9.826, 7.537], [9.927, 9.384, 6.863], [4.501, 6.73, 9.859], [8.284, 3.799, 7.286], [1.54, 0.532, 9.86], [7.998, 9.038, 13.94], [10.483, 0.13, 5.99], [9.193, 8.338, 13.171], [7.74, 1.018, 5.872], [6.879, 6.454, 7.016], [4.402, 2.863, 6.032], [0.426, 1.409, 6.86], [9.883, 1.616, 10.778], [3.821, 6.833, 6.304], [3.861, 0.31, 5.261], [7.515, 2.76, 11.02], [5.764, 8.594, 16.501], [8.003, 7.577, 6.687], [0.567, 2.962, 7.251], [3.082, 6.84, 7.782], [0.795, 1.946, 10.108], [7.867, 2.301, 6.859], [8.279, 9.181, 8.884], [9.19, 0.723, 5.118], [6.716, 6.516, 8.635], [3.444, 5.372, 5.677], [4.472, 10.071, 8.311], [1.948, 3.514, 6.677], [8.554, 1.516, 13.022], [4.098, 10.496, 9.845], [2.856, 9.693, 5.907], [9.004, 6.719, 13.228], [1.82, 2.827, 11.01], [3.507, 5.815, 8.954], [6.621, 8.268, 10.634], [8.404, 1.495, 11.436], [8.104, 3.951, 8.878], [0.556, 2.949, 8.869], [3.469, 4.04, 6.627], [2.683, 0.596, 12.202], [7.447, 10.14, 6.654], [2.714, 7.899, 13.74], [5.342, 4.888, 11.974], [2.533, 8.739, 10.986], [2.772, 4.077, 11.198], [0.822, 2.136, 13.786], [3.98, 4.497, 8.132], [5.157, 0.792, 7.485], [2.456, 5.343, 10.119], [7.611, 0.209, 10.877], [2.724, 10.32, 10.744], [7.414, 4.981, 6.591], [7.974, 9.19, 10.499], [9.129, 8.719, 11.546], [7.647, 6.291, 19.786], [4.138, 10.07, 18.225], [7.536, 1.041, 19.82], [0.73, 6.488, 11.998], [7.704, 7.643, 18.318], [7.994, 4.064, 14.733], [5.836, 7.735, 20.204], [9.286, 2.562, 20.231], [7.659, 4.767, 18.236], [2.41, 8.441, 16.207], [2.376, 9.501, 23.894], [5.796, 10.477, 20.054], [2.374, 2.816, 22.368], [2.292, 3.797, 18.468], [5.873, 8.065, 22.374], [9.211, 9.008, 18.648], [4.124, 6.662, 21.888], [5.954, 2.519, 20.088], [9.375, 9.497, 23.898], [7.624, 9.184, 22.081], [2.373, 1.44, 23.84], [9.434, 5.267, 19.99], [5.906, 6.162, 15.319], [4.126, 0.151, 23.465], [4.346, 7.392, 15.308], [9.484, 3.804, 18.526], [2.374, 6.691, 23.843], [0.624, 9.184, 22.078], [0.627, 6.663, 21.887], [9.317, 10.428, 20.13], [0.624, 3.934, 22.075], [5.874, 2.817, 22.368], [7.625, 0.15, 23.466], [2.372, 4.249, 23.895], [7.623, 6.664, 21.887], [2.307, 5.265, 19.988], [4.123, 1.413, 21.884], [7.625, 5.4, 23.467], [0.627, 1.412, 21.882], [9.374, 2.816, 22.368], [5.893, 5.225, 20.004], [5.876, 4.245, 23.897], [5.117, 8.714, 14.075], [4.124, 5.4, 23.469], [7.626, 1.412, 21.884], [5.85, 8.923, 18.52], [0.625, 5.4, 23.466], [9.375, 6.687, 23.841], [0.484, 1.13, 19.822], [4.125, 3.935, 22.08], [2.413, 7.781, 20.153], [9.374, 8.066, 22.372], [5.32, 0.813, 15.399], [4.128, 9.187, 22.077], [9.374, 1.436, 23.837], [9.372, 7.764, 20.279], [2.376, 8.067, 22.371], [4.031, 1.022, 19.713], [0.625, 0.151, 23.464], [4.1, 7.494, 18.171], [4.105, 6.283, 19.798], [7.495, 10.134, 18.238], [5.874, 9.494, 23.902], [0.625, 5.058, 18.12], [9.375, 4.247, 23.895], [2.517, 2.502, 20.195], [4.209, 2.236, 15.993], [5.647, 3.59, 16.217], [0.623, 6.457, 19.726], [5.876, 1.435, 23.835], [7.625, 3.935, 22.078], [5.872, 6.686, 23.843], [2.416, 3.329, 16.426], [6.371, 4.579, 14.871], [2.67, 7.0, 11.962], [9.336, 2.648, 14.423], [6.474, 9.738, 15.015], [3.271, 2.448, 14.129], [1.98, 4.233, 14.565], [10.006, 0.273, 17.686], [2.511, 8.8, 18.293], [10.469, 4.578, 13.776], [8.31, 0.891, 15.58], [2.188, 0.122, 14.728], [4.559, 6.256, 12.339], [3.033, 5.716, 15.153], [9.742, 2.747, 16.483], [4.125, 4.806, 18.308], [7.978, 2.121, 18.084], [1.676, 8.951, 14.664], [0.089, 8.822, 13.95], [5.861, 3.811, 18.472], [2.473, 4.728, 12.628], [0.515, 8.033, 18.304], [0.661, 2.55, 18.512], [2.101, 10.475, 19.537]]}, "structure_after_r2SCAN": {"cell_angstrom": [10.5, 10.5, 29.0], "elements": "Si Si O O O Si O Si Si O O Si O O Si O O O O O O Si O O Si Si Si Si O O O Si O O O O Si O Si O O O O O Si O O O Si O O Si O Si O O Si O O O Si O Si O O O O O Si O Si O Hf O Hf O O O O O O O O O Hf Hf Hf Hf O O O O O O O Hf Hf Hf O O O O O Hf Hf O O O O Hf O Hf O O O Hf O Hf Hf O Hf O O Hf O O O O Hf Hf Hf O Hf O O O O O Hf O Hf O O O O Ge Zr Zr Zr O Zr O Zr O O O O O O O O Ge O Zr O O O O", "tags": "110100111011100001001011010000100110001000000011011111000101111100111011111111111121212121222112112221222221222212122122121212212121112121111222111111111111111111111111", "positions_angstrom": [[9.958, 5.519, 12.513], [5.792, 7.573, 9.424], [6.332, 1.3, 5.098], [4.082, 1.808, 17.845], [5.314, 8.679, 8.305], [4.929, 1.329, 5.952], [5.652, 3.896, 13.236], [7.869, 4.189, 10.487], [2.083, 1.17, 13.457], [9.841, 3.925, 6.825], [6.624, 5.109, 11.004], [8.796, 0.947, 16.776], [4.348, 3.832, 10.99], [1.359, 10.039, 5.344], [8.41, 9.022, 7.292], [3.289, 8.158, 5.525], [5.456, 6.79, 6.321], [9.204, 4.711, 11.286], [3.045, 9.826, 7.537], [9.927, 9.384, 6.863], [4.49, 6.693, 9.872], [8.284, 3.799, 7.286], [1.454, 0.447, 9.756], [7.952, 8.916, 13.797], [10.483, 0.13, 5.99], [9.17, 8.235, 13.072], [7.74, 1.018, 5.872], [6.879, 6.454, 7.016], [4.402, 2.863, 6.032], [0.426, 1.409, 6.86], [9.854, 1.59, 10.756], [3.821, 6.833, 6.304], [3.861, 0.31, 5.261], [7.466, 2.71, 10.958], [5.573, 8.366, 16.277], [8.003, 7.577, 6.687], [0.567, 2.962, 7.251], [3.082, 6.84, 7.782], [0.764, 1.879, 10.059], [7.867, 2.301, 6.859], [8.279, 9.181, 8.884], [9.19, 0.723, 5.118], [6.716, 6.516, 8.635], [3.444, 5.372, 5.677], [4.472, 10.071, 8.311], [1.948, 3.514, 6.677], [8.446, 1.425, 12.966], [4.045, 10.466, 9.836], [2.856, 9.693, 5.907], [8.981, 6.622, 13.187], [1.865, 2.694, 10.939], [3.496, 5.805, 8.94], [6.598, 8.236, 10.636], [8.357, 1.451, 11.379], [8.104, 3.951, 8.878], [0.556, 2.949, 8.869], [3.469, 4.04, 6.627], [2.528, 0.374, 12.119], [7.447, 10.14, 6.654], [2.672, 7.893, 13.569], [5.308, 4.804, 11.937], [2.445, 8.6, 10.783], [2.752, 3.994, 11.108], [0.696, 1.978, 13.611], [3.98, 4.497, 8.132], [5.157, 0.792, 7.485], [2.414, 5.286, 10.053], [7.58, 0.157, 10.839], [2.624, 10.192, 10.627], [7.414, 4.981, 6.591], [7.953, 9.143, 10.479], [9.143, 8.629, 11.456], [7.485, 5.847, 19.576], [3.991, 9.654, 18.064], [7.389, 0.565, 19.622], [0.684, 6.411, 11.952], [7.53, 7.207, 18.098], [7.948, 3.93, 14.726], [5.697, 7.256, 20.007], [9.126, 2.076, 20.039], [7.511, 4.344, 18.046], [2.294, 8.267, 16.057], [2.218, 8.994, 23.69], [5.663, 9.996, 19.862], [2.216, 2.31, 22.164], [2.132, 3.382, 18.296], [5.715, 7.559, 22.17], [9.058, 8.549, 18.413], [3.966, 6.156, 21.684], [5.771, 2.029, 19.885], [9.217, 8.99, 23.694], [7.466, 8.678, 21.877], [2.215, 0.934, 23.636], [9.275, 4.812, 19.827], [5.835, 5.932, 15.213], [3.968, -0.355, 23.261], [4.338, 7.206, 14.996], [9.325, 3.376, 18.372], [2.216, 6.184, 23.639], [0.466, 8.677, 21.874], [0.469, 6.156, 21.683], [9.172, 9.948, 19.909], [0.466, 3.427, 21.871], [5.716, 2.311, 22.164], [7.467, -0.357, 23.262], [2.214, 3.742, 23.69], [7.464, 6.158, 21.683], [2.144, 4.82, 19.791], [3.965, 0.906, 21.68], [7.467, 4.894, 23.263], [0.469, 0.906, 21.678], [9.216, 2.31, 22.164], [5.748, 4.751, 19.821], [5.718, 3.739, 23.693], [5.161, 8.51, 13.8], [3.966, 4.894, 23.265], [7.468, 0.906, 21.679], [5.695, 8.49, 18.324], [0.467, 4.893, 23.262], [9.217, 6.181, 23.637], [0.324, 0.669, 19.613], [3.967, 3.428, 21.876], [2.25, 7.315, 19.968], [9.216, 7.56, 22.168], [5.138, 0.58, 15.079], [3.969, 8.68, 21.873], [9.216, 0.93, 23.632], [9.196, 7.301, 20.053], [2.217, 7.56, 22.167], [3.908, 0.599, 19.507], [0.467, -0.355, 23.26], [3.973, 7.09, 18.002], [3.961, 5.838, 19.595], [7.347, 9.704, 18.02], [5.716, 8.988, 23.698], [0.448, 4.635, 17.937], [9.217, 3.74, 23.691], [2.392, 2.047, 19.993], [4.049, 1.946, 15.781], [5.511, 3.288, 16.04], [0.461, 6.017, 19.523], [5.717, 0.928, 23.631], [7.467, 3.428, 21.874], [5.714, 6.179, 23.639], [2.277, 3.079, 16.233], [6.293, 4.347, 14.797], [2.617, 6.91, 11.855], [9.279, 2.528, 14.328], [6.404, 9.569, 14.857], [3.165, 2.332, 13.913], [1.92, 4.11, 14.442], [9.834, -0.134, 17.471], [2.374, 8.385, 18.131], [10.415, 4.454, 13.708], [8.066, 0.584, 15.424], [2.113, 0.061, 14.671], [4.5, 6.137, 12.388], [2.933, 5.596, 15.008], [9.598, 2.35, 16.345], [3.977, 4.369, 18.139], [7.809, 1.707, 17.917], [1.624, 8.875, 14.558], [0.042, 8.754, 13.853], [5.717, 3.372, 18.295], [2.402, 4.65, 12.514], [0.37, 7.6, 18.105], [0.514, 2.129, 18.342], [1.942, 10.036, 19.35]]}, "run_times": ["melt and quench of 2 cells with the learned potential PET-MAD, 64 runs (168 atoms): 2,061 to 4,903 s each on 4 vCPUs (AMD EPYC, Intel Xeon).", "r²SCAN relaxation, 128 runs (168 atoms): 101 to 600 s each on 16 vCPUs (AMD EPYC, Intel Xeon).", "HSE06 single point, 4 runs (168 atoms): 434 to 776 s each on 16 vCPUs (AMD EPYC, Intel Xeon)."]}